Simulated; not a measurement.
{"formula": "Na2FeU2(C2O4)6·4H2O", "space_group": "P-1", "property": "Bader charges", "method": {"name": "r²SCAN+U (U = 2.5 eV on Fe and 1 eV on uranium), with Bader's analysis of the density", "program": "our DFT code", "known_error": "In our tests on over 100 crystals, our DFT code's and VASP's mean charges of an element differed by 0.01 e in the median, and by about 0.3 e at most, in perchlorates, where our DFT code's match a calculation with all the electrons."}, "notes": ["A Bader charge is not an oxidation state: in a salt it's usually smaller, and in an alloy it also counts how the atoms share the space.", "Our own script averages the atoms' charges, and gives any maximum of the density on a bond between two like atoms of a non-metal or metalloid to those atoms.", "The values leave out spin–orbit coupling.", "The remaining notes are on the crystal's structure and ground state.", "The ground state's moments on uranium are the spins alone, without the orbital moments that spin–orbit coupling brings. The real moments on uranium, and their order, may be quite different, or they may vanish.", "In our tests on oxides, the gap in r²SCAN with a U missed measured ones by 0.5 eV on average, and was about as often too wide as too narrow.", "r²SCAN+U can choose the wrong magnetic order, or give one to a crystal that really has none."], "caution": "The crystal's structure or ground state is in some doubt; see the notes after the results.", "structure": {"cell": {"a": 6.466, "b": 7.844, "c": 12.797, "alpha": 75.95, "beta": 84.95, "gamma": 68.62}, "sites": [["Na", "2i", 0.2525, 0.8333, 0.2883], ["Fe", "1a", 0, 0, 0], ["U", "2i", 0.2651, 0.3361, 0.3026], ["H", "2i", 0.1573, 0.1999, 0.8241], ["H", "2i", 0.2468, 0.9889, 0.8126], ["H", "2i", 0.325, 0.0524, 0.0995], ["H", "2i", 0.4238, 0.8481, 0.0766], ["C", "2i", 0.0257, 0.5905, 0.4787], ["C", "2i", 0.1883, 0.7541, 0.7266], ["C", "2i", 0.1999, 0.5859, 0.0576], ["C", "2i", 0.2817, 0.5478, 0.72], ["C", "2i", 0.308, 0.3835, 0.0412], ["C", "2i", 0.473, 0.9311, 0.4748], ["O", "2i", 0.0185, 0.1679, 0.2719], ["O", "2i", 0.043, 0.2861, 0.4681], ["O", "2i", 0.1353, 0.5989, 0.3925], ["O", "2i", 0.1374, 0.7204, 0.9788], ["O", "2i", 0.1445, 0.468, 0.7243], ["O", "2i", 0.1905, 0.0708, 0.8637], ["O", "2i", 0.1825, 0.5973, 0.1555], ["O", "2i", 0.2897, 0.9408, 0.0998], ["O", "2i", 0.3313, 0.2585, 0.1298], ["O", "2i", 0.328, 0.8293, 0.7309], ["O", "2i", 0.3627, 0.3543, 0.9511], ["O", "2i", 0.3879, 0.9971, 0.3819], ["O", "2i", 0.4845, 0.2328, 0.4715], ["O", "2i", 0.4884, 0.4763, 0.7113]], "relaxed_in": "r²SCAN+U (U = 2.5 eV on Fe and 1 eV on uranium)", "starting_structure": "a measured one from the Crystallography Open Database"}, "values": {"mean_charges_e": {"Na": 0.91, "Fe": 1.58, "U": 2.81, "H": 0.64, "C": 1.75, "O": -1.26}, "mean_basin_volumes_Å3": {"Na": 9.4, "Fe": 9.8, "U": 15.7, "H": 1.8, "C": 5.0, "O": 15.6}}, "ground_state": {"method": "r²SCAN+U", "program": "our DFT code", "energy_above_hull_meV_per_atom": 45, "magnetic_order": "ferromagnetic", "kind_of_order_is_decided_in_this_method": false}, "notes_on_the_results": {"notes": ["The basins leave out 3% of the cell, where the density is under 0.001 electrons per bohr³.", "The remaining notes are on the crystal's structure and ground state.", "The magnetic order is undecided, since the lowest states are too close to rank with confidence."]}, "run_times": {"this_property": ["Our DFT code, r²SCAN+U single point with Bader charges (53 atoms, 96 k-points, spin-polarised): 3.9 min on 16 vCPUs (AMD EPYC)."]}}